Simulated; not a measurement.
{"formula": "Fr2FeF6", "space_group": "I4/mmm", "property": "Bader charges", "method": {"name": "r²SCAN+U (U = 2.5 eV on Fe), with Bader's analysis of the density", "program": "our DFT code", "known_error": "In our tests on over 100 crystals, our DFT code's and VASP's mean charges of an element differed by 0.01 e in the median, and by about 0.3 e at most, in perchlorates, where our DFT code's match a calculation with all the electrons."}, "notes": ["Sites are numbered by element in the order of the structure's list, and are given only where an element's atoms differ by 0.05 e or more.", "A Bader charge is not an oxidation state: in a salt it's usually smaller, and in an alloy it also counts how the atoms share the space.", "Our own script averages the atoms' charges, and gives any maximum of the density on a bond between two like atoms of a non-metal or metalloid to those atoms.", "The values leave out spin–orbit coupling.", "The remaining notes are on the crystal's structure and ground state.", "Nearly all the compounds of Fr from which the hull is built are copies of like elements' compounds, so a missing competing phase is likelier than usual.", "In our tests on five chlorides and bromides, the gap in r²SCAN with a U was up to 1.5 eV too narrow. We have tested no fluoride, whose gap may be several eV too narrow.", "r²SCAN+U can choose the wrong magnetic order, or give one to a crystal that really has none.", "With a U, an order of the d orbitals can distort a crystal far more than it really does."], "caution": "The crystal's structure or ground state is in some doubt; see the notes after the results.", "structure": {"cell": {"a": 6.638, "c": 8.746}, "sites": [["Fr", "4d", 0, 0.5, 0.25], ["Fe", "2a", 0, 0, 0], ["F", "4e", 0, 0, 0.2023], ["F", "8h", 0.2007, 0.2007, 0]], "relaxed_in": "r²SCAN+U (U = 2.5 eV on Fe)", "starting_structure": "a guess, made by putting other elements into another crystal's structure, with its cell estimated from like compounds, by learned potentials and a fit to DFT's volumes"}, "values": {"mean_charges_e": {"Fr": 0.96, "Fe": 2.22, "F": -0.69}, "charges_of_unlike_sites_e": {"F1": -0.62, "F2": -0.73}, "mean_basin_volumes_Å3": {"Fr": 39.5, "Fe": 6.3, "F": 15.9}}, "ground_state": {"method": "r²SCAN+U", "program": "our DFT code", "energy_above_hull_meV_per_atom": 0, "magnetic_order": "ferromagnetic", "kind_of_order_is_decided_in_this_method": false}, "notes_on_the_results": {"notes": ["The basins leave out 6% of the cell, where the density is under 0.001 electrons per bohr³.", "The remaining notes are on the crystal's structure and ground state.", "The crystal's relaxation began in space group Fm-3m with 9 atoms in the primitive cell, and didn't keep that symmetry.", "The magnetic order is undecided, since the lowest states are too close to rank with confidence."]}, "run_times": {"this_property": ["Our DFT code, r²SCAN+U single point with Bader charges (9 atoms, 192 k-points, spin-polarised): 61 s on 4 vCPUs (Intel Xeon)."]}}